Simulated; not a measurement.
{"formula": "SrCuIrO5", "space_group": "C2/c", "property": "orbital make-up of the electronic states", "method": {"name": "r²SCAN+U (U = 3 eV on Cu), with Löwdin's projections of the states", "program": "our DFT code", "known_error": "In our tests on eleven compounds of Cr to Ni, VASP's U, which acts on other orbitals than our DFT code's, gave the d states 1 to 9 points more of the valence edge, in one made the lowest empty state another band's, and moved the d states' centre up by up to 0.4 eV and the anion's p down by up to 0.6 in the five where those were compared, while another choice of orbitals often changes a share by 10 to 60% of itself."}, "notes": ["Our DFT code projects the states on free atoms' orbitals, made orthogonal by Löwdin's method, and our own script averages over energy, so counts and shares are approximate.", "A shell's centre is the mean energy of the middle 80% of its filled states, over all its element's atoms, and its marks are the means around their 10% and 90% points. Its count includes its share of the bonds, so a formally empty shell has one too.", "What a shell has below the lowest energy that is counted, as in the 2s bands of N, O and F, is left out, so its count can be short.", "Energies are from the Fermi level, and states are counted down to −12 eV. A shell may have gaps between its marks, so its centre is a mean and needn't be a level. Weight in a distant band can pull a mark far out, and the centre too.", "The U lowers the filled states of the shell that it acts on and raises the empty ones, so these figures depend on its size.", "Densities of states are of both spins, and are converged to about 5%, except beside narrow peaks and in dips. Those at the Fermi level are averaged over about 0.1 eV, so beside a steep edge they take in its tail.", "The rest of the states lies in shells that aren't named, such as most elements' outer s, or in no orbital, as between the atoms. Most metals' empty p shells aren't projected on, so their neighbours' counts and shares take in part of that weight.", "The empty d shell of Sr is projected on for the shares, and not for the counts.", "The d shell of Sr is wide enough to take in part of the neighbours' states, so its weight at the Fermi level can be too high.", "These states are calculated without spin–orbit coupling, which would split Ir 5d.", "The remaining notes are on the crystal's structure and ground state.", "The magnetic orders were compared without spin–orbit coupling, which is strong on Ir, and can change which is lowest.", "r²SCAN+U can choose the wrong magnetic order, or give one to a crystal that really has none."], "caution": "The crystal's structure or ground state is in some doubt; see the notes after the results.", "structure": {"cell": {"a": 6.268, "b": 9.451, "c": 7.223, "beta": 108.06}, "sites": [["Sr", "4e", 0, 0.339, 0.25], ["Cu", "4e", 0, 0.6825, 0.25], ["Ir", "4a", 0, 0, 0], ["O", "4e", 0, 0.0732, 0.25], ["O", "8f", 0.0848, 0.188, 0.5892], ["O", "8f", 0.1894, 0.4486, 0.9444]], "relaxed_in": "r²SCAN+U (U = 3 eV on Cu)", "starting_structure": "a calculated one from the Alexandria database"}, "values": {"filled_shells": {"Cu 3d": {"electrons_per_atom": 9.2, "centre_eV": -4.05, "lower_mark_eV": -6.1, "upper_mark_eV": -1.7}, "Ir 5d": {"electrons_per_atom": 6.1, "centre_eV": -5.26, "lower_mark_eV": -7.6, "upper_mark_eV": -0.8}, "O 2p": {"electrons_per_atom": 5.0, "centre_eV": -3.49, "lower_mark_eV": -6.9, "upper_mark_eV": -1.1}}, "states_at_the_fermi_level_per_eV_per_atom": 0.043, "mean_states_per_eV_per_atom_in_ranges_from_the_fermi_level": {"−1.5 to 0 eV": 0.49, "−0.3 to 0 eV": 0.11, "0 to 0.3 eV": 0.13, "0 to 1.5 eV": 0.33}, "shares_at_the_fermi_level_percent": {"O 2p": 52, "Ir 5d": 39, "Cu 3d": 3, "Sr 4d": 2, "the rest": 3}, "states_at_the_fermi_level_per_eV_per_atom_of_its_element": {"Sr 4d": 0.007, "Cu 3d": 0.012, "Ir 5d": 0.13, "O 2p": 0.036}}, "ground_state": {"method": "r²SCAN+U", "program": "our DFT code", "energy_above_hull_meV_per_atom": 49, "magnetic_order": "antiferromagnetic"}, "notes_on_the_results": {"notes": ["Within 1.5 eV of the Fermi level the density of states, per eV and atom and averaged over about 0.1 eV, is highest (0.77) at −1.10 eV. Within 1.5 eV of the Fermi level it is lowest (0.010) at the upper end of that range.", "The remaining notes are on the crystal's structure and ground state.", "The electrons with a U may settle in several states, and this is the lowest that a search found in this cell.", "The crystal comes out as a metal with its U, which suits insulators: a U favours moments, and an order of charges or orbitals that would open a gap can be missed.", "Spin–orbit coupling takes the ground state's density of states at the Fermi level from 0.04 to 0.12 per eV per atom."]}, "run_times": {"this_property": ["Our DFT code, r²SCAN+U single point with density of states, 2 runs (32 atoms, 120 k-points, 770-point k-mesh for the density of states, spin-polarised): 3.6 to 3.8 min each on 16 vCPUs (AMD EPYC).", "Of these, the runs added for the analysis of the shells (methods run: r²SCAN+U) used 58 vCPU-minutes.", "Of these, the runs added for the analysis of the Fermi level (methods run: r²SCAN+U) used 61 vCPU-minutes.", "A calculation may also rest on runs that weren't added for it."]}}